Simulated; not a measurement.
{"formula": "NdFe2Ge2", "space_group": "I4/mmm", "property": "magnetic moments under pressure", "method": {"name": "r²SCAN, from cells of slightly less and more volume with the shape and atoms relaxed, at 0 K", "program": "our DFT code", "known_error": "In our tests of r²SCAN on three strongly magnetic metals, the net moment's fall with pressure was within 12% of the measured one in two of them, but three times too small in YFe₂, and in 29 crystals whose d ln m/d ln V was 1 or more, another meta-GGA found no magnetic order in half, and typically differed by a factor of two in the rest; none of those tests used our PAW files with 4f in the core."}, "notes": ["The remaining notes are on the crystal's structure and ground state.", "Nd is calculated as trivalent, with its 4f electrons held in the core, so their moment and levels are left out. Its PAW file is pslibrary's, regenerated with an added f projector that was set by agreement with VASP.", "r²SCAN puts the magnetic metals Cr, Fe and Co too low in energy beside many of their compounds, so one that has been made can seem unstable, most of all where that element is among its competing phases.", "r²SCAN can give a metal moments that are too large, or that the real one lacks, and can choose the wrong order."], "structure": {"cell": {"a": 4.008, "c": 10.932}, "sites": [["Nd", "2a", 0, 0, 0], ["Fe", "4d", 0, 0.5, 0.25], ["Ge", "4e", 0, 0, 0.3822]], "relaxed_in": "r²SCAN", "starting_structure": "a calculated one from the Materials Project"}, "values": {"log_moment_slope_with_log_volume": 0.61, "hydrostatic_bulk_modulus_GPa": 107}, "ground_state": {"method": "r²SCAN", "program": "our DFT code", "energy_above_hull_meV_per_atom": 6, "magnetic_order_without_4f_moments": "ferromagnetic"}, "notes_on_the_results": {"notes": ["With 2% less and more volume (steps of 0.02 in ln V), and the shape and atoms relaxed, in the same magnetic order, the pressure changes by +2.23 and −2.04 GPa, which is a bulk modulus of 107 GPa. Each 1% of volume changes a by 0.33% and c by 0.34%.", "The integral of the spin density's size, which is 1.27 μB per atom, changes by −1.25% when squeezed and by +1.20% when stretched, so d ln m/d ln V is 0.61. The net moment changes by −0.059 and +0.058 μB per formula unit."]}, "run_times": {"this_property": ["Our DFT code, r²SCAN relaxation in a fixed cell, 5 runs (5 atoms, 972 k-points, spin-polarised): from 12 s (2 steps) to 16 s (3 steps) on 16 vCPUs (AMD EPYC), summing to 67 s."]}}